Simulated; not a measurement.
{"formula": "Sr2Mg5Ag4", "space_group": "Immm", "property": "relaxed structure and formation energy", "method": {"name": "r²SCAN", "program": "dft", "known_error": "On alloys and other crystals with few anions or none in our tests, it missed measured formation enthalpies by 0.05 eV per atom and volumes by 1.5% on average. Its competing phases and elements may have used any of our builds. Put on one zero, their energies agreed within 0.13 meV per atom in nine of ten, but about one magnetic run in fifty ended in another state."}, "notes": ["A learned potential took the relaxation's first steps, and DFT finished it. No distortion of lower symmetry was looked for, except any that an order of spins or orbitals brings, so the crystal may be unstable against one.", "The hull is built from a list of measured and predicted phases of these elements, in the same method. Most of those were relaxed by a learned potential and then loosely by DFT, which in a few left the potential's cell as it was.", "In our tests the cohesive energies of 22 transition metals missed by 0.4 eV per atom on average, and a compound carries its elements' errors in proportion.", "The states at the Fermi level are averaged over about 0.1 eV.", "A label such as Mg1 counts that element's sites, in the structure's order.", "The formation energy is relative to fcc Sr (ferromagnetic in r²SCAN, unlike the real metal; the moments lower that metal by about 8 meV per Sr atom), hcp Mg and fcc Ag.", "Our list of phases has no other structure of this formula, so none was compared."], "values": {"formation_energy_eV_per_atom": -0.144, "energy_above_hull_meV_per_atom": 74, "cohesive_energy_eV_per_atom": 2.29, "band_gap_eV": 0.0, "states_at_fermi_level_per_eV_per_atom": 0.48, "unenhanced_sommerfeld_coefficient_mJ_per_K2_per_mol_of_atoms": 1.12, "density_g_per_cm3": 4.54, "volume_Å3_per_atom": 24.23, "magnetic_order": "none", "dimensions_of_bonding": 3, "is_polar": false, "nearest_neighbours_Å": {"Mg–Ag": 2.77, "Sr–Ag": 3.14}, "neighbours": {"Sr": "6 Ag (2 at 3.14 and 4 at 3.37 Å) and 10 Mg (4 at 3.62, 2 at 3.64 and 4 at 3.80 Å)", "Mg1": "4 Ag at 2.77 Å, 4 Mg at 3.20 Å and 4 Sr at 3.64 Å [icosahedron]", "Mg2": "4 Ag (2 at 2.91 and 2 at 3.09 Å), 4 Mg at 2.99 to 3.54 Å and 4 Sr (2 at 3.62 and 2 at 3.80 Å)", "Ag": "5 Mg (1 at 2.77, 2 at 2.91 and 2 at 3.09 Å), 3 Ag (1 at 2.97 and 2 at 3.42 Å) and 3 Sr (1 at 3.14 and 2 at 3.37 Å)"}, "lowest_mixture_of_other_formulas": [{"formula": "SrMg4Ag2", "space_group": "P4_2/mnm", "share_of_atoms": 0.636, "formation_energy_eV_per_atom": -0.2, "structure_is_from": "Alexandria"}, {"formula": "MgAg", "space_group": "Pm-3m", "share_of_atoms": 0.182, "formation_energy_eV_per_atom": -0.211, "structure_is_from": "the Materials Project"}, {"formula": "SrAg", "space_group": "Pnma", "share_of_atoms": 0.182, "formation_energy_eV_per_atom": -0.289, "structure_is_from": "the Materials Project"}], "energy_above_that_mixture_meV_per_atom": 74}, "structure": {"cell": {"a": 6.021, "b": 9.182, "c": 9.644}, "sites": [["Sr", "4i", 0, 0, 0.213], ["Mg", "2b", 0, 0.5, 0.5], ["Mg", "8n", 0.2486, 0.3075, 0], ["Ag", "8l", 0, 0.3385, 0.257]], "relaxed_in": "r²SCAN", "before_relaxation": {"source": "a calculated one from the Alexandria database", "space_group": "Immm", "cell": {"a": 6.057, "b": 9.391, "c": 9.566}, "sites": [["Sr", "4i", 0, 0, 0.2139], ["Mg", "2b", 0, 0.5, 0.5], ["Mg", "8n", 0.249, 0.3047, 0], ["Ag", "8l", 0, 0.3366, 0.2575]]}}, "notes_on_the_results": {"notes": ["No lower state came from starting with parallel spins."]}, "run_times": {"relaxation_and_ground_state": ["The learned potential PET-MAD, first guess at the structure, which DFT may not use (11 atoms): 12 s on 4 vCPUs (AMD EPYC).", "r²SCAN single point, 5 runs (11 atoms): from 16 s (144 k-points, light settings) to 40 s (144 k-points, spin-polarised, light settings) on 4 vCPUs, summing to 2.3 min.", "r²SCAN relaxation, 2 runs (11 atoms, 4 steps): 10 s (144 k-points) and 12 s (360 k-points) on 16 vCPUs.", "r²SCAN single point with band energies (11 atoms, 180 k-points, bands at 136 k-points): 12 s on 16 vCPUs (AMD EPYC).", "Together these used 19 vCPU-minutes."]}}